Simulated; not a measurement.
{"formula": "Sr2Pd3Au4", "space_group": "Fmmm", "property": "band gap", "method": {"name": "HSE06, without phonons or spin–orbit coupling", "program": "dft", "known_error": "In our tests HSE06 closed several narrow gaps, of up to 0.3 eV, and an optical one of 0.75 eV. A zero can also be false where the real crystal has a lower symmetry."}, "values": {"band_gap_eV": 0.0, "band_gap_with_spin_orbit_eV": null}, "structure": {"cell": {"a": 5.527, "b": 9.529, "c": 13.846}, "sites": [["Sr", "8i", 0, 0, 0.3688], ["Pd", "4a", 0, 0, 0], ["Pd", "8e", 0.25, 0.25, 0], ["Au", "16m", 0, 0.1682, 0.1668]], "relaxed_in": "r²SCAN", "starting_structure": "a calculated one from the Alexandria database"}, "ground_state": {"method": "r²SCAN", "program": "dft", "energy_above_hull_meV_per_atom": 15, "band_gap_eV": 0.0, "band_gap_with_spin_orbit_eV": 0.0, "magnetic_order": "none"}, "notes_on_the_results": {"notes": ["HSE06 with spin–orbit coupling wasn't run, since so plain a metal would have no gap with it either."]}, "run_times": {"this_property": ["HSE06 single point with band energies (9 atoms, 5×5×5 k-mesh, bands at 8 k-points): 40 s on 16 vCPUs (AMD EPYC)."]}}